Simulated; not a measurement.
{"formula": "CaB2Se6", "space_group": "Cmce", "property": "relaxed structure and formation energy", "method": {"name": "r²SCAN+rVV10", "program": "dft", "known_error": "On layered crystals in our tests, it missed measured formation enthalpies by 0.08 eV per atom and volumes by 1.9% on average. Its competing phases and elements may have used any of our builds. Put on one zero, their energies agreed within 0.13 meV per atom in nine of ten, but about one magnetic run in fifty ended in another state."}, "notes": ["A learned potential took the relaxation's first steps, and DFT finished it. No distortion of lower symmetry was looked for, except any that an order of spins or orbitals brings, so the crystal may be unstable against one.", "The hull is built from a list of measured and predicted phases of these elements, in the same method. Most of those were relaxed by a learned potential and then loosely by DFT, which in a few left the potential's cell as it was.", "A label such as Se1 counts that element's sites, in the structure's order.", "The formation energy is relative to fcc Ca, α-rhombohedral B and trigonal Se.", "Our list of phases has no other structure of this formula, so none was compared.", "The gap in r²SCAN+rVV10 is typically 20 to 30% too narrow, by our tests."], "structure": {"cell": {"a": 12.741, "b": 6.591, "c": 10.043}, "sites": [["Ca", "4a", 0, 0, 0], ["B", "8d", 0.3949, 0, 0], ["Se", "8f", 0, 0.0974, 0.3536], ["Se", "16g", 0.1886, 0.223, 0.5881]], "relaxed_in": "r²SCAN+rVV10", "before_relaxation": {"source": "a guess, made by putting other elements into another crystal's structure, and relaxing or resizing it with learned potentials", "space_group": "Cmce", "cell": {"a": 12.373, "b": 6.75, "c": 10.81}, "sites": [["Ca", "4a", 0, 0, 0], ["B", "8d", 0.3949, 0, 0], ["Se", "8f", 0, 0.1018, 0.3635], ["Se", "16g", 0.1907, 0.2166, 0.5847]]}}, "values": {"formation_energy_eV_per_atom": -0.578, "energy_above_hull_meV_per_atom": 55, "cohesive_energy_eV_per_atom": 4.03, "band_gap_eV": 1.6, "gap_is_direct": false, "least_direct_gap_eV": 1.62, "density_g_per_cm3": 4.22, "volume_Å3_per_atom": 23.43, "magnetic_order": "none", "dimensions_of_bonding": 2, "is_polar": false, "nearest_neighbours_Å": {"B–Se": 2.02, "Ca–Se": 3.03}, "neighbours": {"Ca": "8 Se (2 at 3.03, 4 at 3.14 and 2 at 3.61 Å) [CaSe₈ cube; 6 more Se at 4.20 to 4.32 Å]", "B": "4 Se (2 at 2.02 and 2 at 2.09 Å)", "Se1": "2 B at 2.09 Å (80° apart) and 2 Ca at 3.03 and 3.61 Å", "Se2": "1 B at 2.02 Å, 1 Se at 2.39 Å (B–Se–Se 97°) and 1 Ca at 3.14 Å"}, "shortest_distances_of_other_pairs_Å": {"Ca–B": 3.56}, "lowest_mixture_of_other_formulas": [{"formula": "BSe2", "space_group": "P2_1/c", "share_of_atoms": 0.667, "formation_energy_eV_per_atom": -0.17, "structure_is_from": "the Materials Project"}, {"formula": "CaSe", "space_group": "Fm-3m", "share_of_atoms": 0.222, "formation_energy_eV_per_atom": -2.337, "structure_is_from": "the Materials Project"}, {"formula": "Se", "share_of_atoms": 0.111}], "energy_above_that_mixture_meV_per_atom": 55}, "notes_on_the_results": {"notes": ["Through its 8 Se, Ca shares edges with 4 B, and corners with 4 Ca and 4 B. Through its 4 Se, B shares edges with 2 Ca and 1 B, and corners with 2 Ca.", "The strongest bonds, judged by their lengths, form layers, and the shortest contact between those is Ca–Se at 3.61 Å.", "No moments survive from a start with parallel spins.", "The band gap is indirect, from the zone-boundary point k = (1, 0, 0) to Γ. The least direct gap lies at the zone-boundary point k = (1, 0, 0). Here k is in the reciprocal axes of the conventional cell."]}, "run_times": {"relaxation_and_ground_state": ["The learned potential PET-MAD, first guess at the structure, which DFT may not use (18 atoms): 14 s on 4 vCPUs (AMD EPYC).", "r²SCAN+rVV10 single point (18 atoms, 24 k-points, spin-polarised): 28 s on 4 vCPUs (Intel Xeon).", "r²SCAN+rVV10 relaxation, 2 runs (18 atoms): 13 s (24 k-points, 9 steps) and 14 s (108 k-points, 2 steps) on 16 vCPUs (AMD EPYC).", "r²SCAN+rVV10 single point with band energies (18 atoms, 24 k-points, bands at 35 k-points): 7 s on 16 vCPUs (AMD EPYC).", "r²SCAN+rVV10 single point with band energies (18 atoms, 24 k-points, bands at 8 k-points): 15 s on 4 vCPUs (AMD EPYC).", "Together these used 13 vCPU-minutes."]}}